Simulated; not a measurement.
{"formula": "Gd[B(OH)4](SO4)·2H2O", "space_group": "P2_1/m", "property": "relaxed structure and formation energy", "method": {"name": "r²SCAN+rVV10", "program": "dft", "known_error": "On layered crystals in our tests, it missed measured formation enthalpies by 0.08 eV per atom and volumes by 1.9% on average. Its competing phases and elements may have used any of our builds. Put on one zero, their energies agreed within 0.13 meV per atom in nine of ten, but about one magnetic run in fifty ended in another state."}, "notes": ["The hull is built from a list of measured and predicted phases of these elements, in the same method. Most of those were relaxed by a learned potential and then loosely by DFT, which in a few left the potential's cell as it was.", "The formation energy leaves out zero-point energy, which matters with so much hydrogen.", "A label such as H1 counts that element's sites, in the structure's order.", "Our list of phases has no other structure of this formula, so none was compared.", "The gap in r²SCAN+rVV10 is typically 20 to 30% too narrow, by our tests.", "r²SCAN+rVV10 can choose the wrong magnetic order, or give one to a crystal that really has none."], "caution": "Some of these results are doubtful; see the notes after them.", "values": {"formation_energy_eV_per_atom": -1.729, "energy_above_hull_meV_per_atom": 2, "cohesive_energy_eV_per_atom": 4.63, "band_gap_eV": 4.75, "gap_is_direct": false, "least_direct_gap_eV": 4.79, "density_g_per_cm3": 3.24, "volume_Å3_per_atom": 9.0, "magnetic_order": "ferromagnetic", "kind_of_order_is_decided_in_this_method": false, "net_moment_μB_per_formula_unit": 7.0, "dimensions_of_bonding": 2, "is_polar": false, "nearest_neighbours_Å": {"H–O": 0.97, "B–O": 1.46, "S–O": 1.46, "Gd–O": 2.36}, "neighbours": {"Gd": "9 O at 2.36 to 2.55 Å", "H1": "1 O at 0.98 Å, facing 1 O at 1.65 Å (O–H···O 179°)", "H2, H3 and H5": "1 O at 0.97 to 0.98 Å, facing 1 O at 1.78 to 1.90 Å (O–H···O 165 to 178°)", "H4": "1 O at 0.97 Å, facing 1 O at 2.14 Å (O–H···O 161°)", "B": "4 O (1 at 1.46 and 3 at 1.47 Å)", "S": "4 O (1 at 1.46, 1 at 1.47 and 2 at 1.50 Å)", "O1 and O6": "1 S at 1.47 to 1.50 Å and 1 Gd at 2.36 to 2.55 Å", "O2": "1 S at 1.46 Å", "O3, O4 and O7": "1 H at 0.97 to 0.98 Å, 1 B at 1.46 to 1.47 Å and 1 Gd at 2.38 to 2.50 Å", "O5": "2 H at 0.97 and 0.98 Å (107° apart) and 1 Gd at 2.40 Å"}, "lowest_mixture_of_other_formulas": [{"formula": "Gd(SO4)(OH)", "space_group": "P2_1/c", "share_of_atoms": 0.381, "formation_energy_eV_per_atom": -2.313, "structure_is_from": "the Materials Project"}, {"formula": "H3BO3", "space_group": "P3_2", "share_of_atoms": 0.333, "formation_energy_eV_per_atom": -1.633, "structure_is_from": "the Materials Project"}, {"formula": "H2O", "space_group": "R-3", "share_of_atoms": 0.286, "formation_energy_eV_per_atom": -1.067, "structure_is_from": "the Materials Project"}], "energy_above_that_mixture_meV_per_atom": 2}, "structure": {"cell": {"a": 6.128, "b": 9.254, "c": 6.669, "beta": 92.56}, "sites": [["Gd", "2e", 0.1831, 0.25, 0.2635], ["H", "2e", 0.7293, 0.25, 0.9505], ["H", "2e", 0.7693, 0.25, 0.5436], ["H", "4f", 0.0297, 0.0452, 0.7174], ["H", "4f", 0.1231, 0.5619, 0.102], ["H", "4f", 0.4194, 0.5399, 0.6959], ["B", "2e", 0.6779, 0.25, 0.2461], ["S", "2e", 0.3336, 0.25, 0.7197], ["O", "2e", 0.2294, 0.25, 0.9135], ["O", "2e", 0.5718, 0.25, 0.7426], ["O", "2e", 0.8207, 0.25, 0.075], ["O", "2e", 0.8385, 0.25, 0.4153], ["O", "4f", 0.0919, 0.5006, 0.215], ["O", "4f", 0.2567, 0.1218, 0.599], ["O", "4f", 0.476, 0.6282, 0.7568]], "relaxed_in": "r²SCAN+rVV10", "before_relaxation": {"source": "a calculated one from the Open Quantum Materials Database", "space_group": "P2_1/m", "cell": {"a": 6.047, "b": 9.122, "c": 6.615, "beta": 93.08}, "sites": [["Gd", "2e", 0.1817, 0.25, 0.2692], ["H", "2e", 0.7266, 0.25, 0.9549], ["H", "2e", 0.7702, 0.25, 0.5572], ["H", "4f", 0.0294, 0.0476, 0.7188], ["H", "4f", 0.1224, 0.5618, 0.0935], ["H", "4f", 0.4176, 0.5349, 0.69], ["B", "2e", 0.6777, 0.25, 0.2553], ["S", "2e", 0.335, 0.25, 0.7273], ["O", "2e", 0.2303, 0.25, 0.9218], ["O", "2e", 0.5776, 0.25, 0.7496], ["O", "2e", 0.8222, 0.25, 0.0821], ["O", "2e", 0.8418, 0.25, 0.4271], ["O", "4f", 0.0953, 0.5022, 0.2128], ["O", "4f", 0.2561, 0.1194, 0.6045], ["O", "4f", 0.4783, 0.6263, 0.7488]]}}, "notes_on_the_results": {"notes": ["DFT reaches this structure both by itself and after a learned potential has taken the relaxation's first steps. No distortion of lower symmetry was looked for, except any that an order of spins or orbitals brings, so the crystal may be unstable against one.", "The lowest orders that were compared lie within 1 meV per magnetic atom of each other, so in this method the crystal would order only below about 10 K, if at all, unless other pairs of spins couple more strongly.", "Through its 9 O, Gd shares edges with 2 B and 1 S, and a corner with 1 S. Through its 4 O, B shares edges with 2 Gd. Through its 4 O, S shares an edge with 1 Gd, and a corner with 1 Gd.", "The strongest bonds, judged by their lengths, form layers, and the shortest contact between those is H–O at 1.78 Å. Between atoms other than H it is O–O at 2.76 Å.", "The formation energy is relative to ferromagnetic hcp Gd, H₂ molecules, α-rhombohedral B, orthorhombic S₈ and O₂ molecules.", "The magnetic order is undecided, since the lowest states are too close to rank with confidence.", "The band gap runs from the top of the valence bands at a point near k = (0.28, 0, 0.42) in the majority spin to the bottom of the conduction bands at the zone-boundary point k = (0.5, 0, 0) in the other. The least direct gap within one spin lies at a point near k = (0.28, 0, 0.42). Here k is in the reciprocal axes of the conventional cell."]}, "run_times": {"relaxation_and_ground_state": ["The learned potential PET-OMat, first guess at the structure, which DFT may not use (42 atoms): 12 s on 4 vCPUs (Intel Xeon).", "r²SCAN+rVV10 single point, 17 runs (spin-polarised): from 10 s (42 atoms, 36 k-points) to 34 s (84 atoms, 12 k-points, light settings) on 16 vCPUs (Intel Xeon), summing to 5.7 min.", "r²SCAN+rVV10 relaxation, 4 runs (42 atoms, spin-polarised): from 33 s (24 k-points, 7 steps) to 57 s (24 k-points, 11 steps) on 16 vCPUs (Intel Xeon), summing to 3.2 min.", "r²SCAN+rVV10 single point with band energies, 3 runs (42 atoms, 96 k-points, spin-polarised): from 42 s (bands at 27 k-points) to 73 s (bands at 71 k-points) on 16 vCPUs (Intel Xeon), summing to 2.7 min.", "Together these used 3.1 vCPU-hours."]}}